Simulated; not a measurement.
{"formula": "Ti2VC2", "space_group": "C2/m", "property": "surface energy and work function", "of": {"face": "(0 0 1)", "termination": "V, with TiC at 0.83 Å beneath it as cut"}, "method": {"name": "r²SCAN on a slab", "program": "dft", "known_error": "In our r²SCAN tests on four faces of Fe and Ni, work functions were 0.25 to 1.0 eV too low, and Fe's mean surface energy matched measurement; other magnets' are untested."}, "notes": ["Those differ slightly, which adds to the error of any difference between the runs, and can by itself fail a check.", "The slab was started in the crystal's magnetic order, and no other was tried at the face.", "The surface stress is rough: in our test on one face of a metal, it went from 0.8 to 1.9 N/m with the mesh and the thickness.", "The moments are sizes, for each element's outermost atoms, however deep those lie. Each is within a sphere whose radius is about 0.4 of its atom's shortest bond, so a change in that bond at the face changes the value by that alone.", "The cut breaks 28.8 Ti–V (2.96 to 3.12 Å), 14.4 V–V (2.72 to 3.33 Å), 9.6 V–C (1.99 Å) and 4.8 Ti–Ti (3.12 Å) bonds per nm², for the two new faces together.", "The slab is bare and stoichiometric. A learned potential (PET-OMat) chose its cut and starting positions, from which r²SCAN relaxed it. A reconstruction may have been missed, and no other thickness was tried.", "The remaining notes are on the crystal's structure and ground state.", "r²SCAN can give a metal moments that are too large, or that the real one lacks, and can choose the wrong order."], "values": {"surface_energy_J_per_m2": 2.53, "work_function_eV": 3.34, "tensile_surface_stress_averaged_over_directions_N_per_m": 1.1, "outer_atoms_move_out_from_slab_middle_A": {"V": -0.09}, "moment_within_spheres_of_topmost_atoms_μB": {"V": 0.99}, "their_moment_within_spheres_in_the_crystal_μB": {"V": 0.58}}, "structure": {"cell": {"a": 9.592, "b": 4.34, "c": 5.967, "beta": 111.72}, "sites": [["Ti", "4i", 0.0139, 0, 0.2474], ["Ti", "4i", 0.3329, 0, 0.9169], ["V", "4i", 0.3473, 0, 0.4033], ["C", "4i", 0.1699, 0, 0.0881], ["C", "4i", 0.4958, 0, 0.7401]], "relaxed_in": "r²SCAN", "starting_structure": "a calculated one from the Alexandria database", "slab": {"atoms": 20, "thickness_A": 11.1, "surface_cell": {"a": 4.34, "b": 5.26, "gamma": 114.3}}}, "ground_state": {"method": "r²SCAN", "program": "dft", "energy_above_hull_meV_per_atom": 73, "magnetic_order": "antiferromagnetic"}, "run_times": {"this_property": ["The learned potential PET-OMat, first guess at the structure, which DFT may not use (20 atoms): 7 s on 4 vCPUs (AMD EPYC).", "The learned potential PET-OMat, screening and relaxations of candidate slabs, 5 runs: from 9 s (at most 96 atoms) to 2.4 min (at most 155 atoms, 6 faces) on 16 vCPUs, summing to 6.5 min.", "r²SCAN relaxation in a fixed cell, 2 runs (spin-polarised, cell with vacuum, 5 steps): 3.7 min (120 atoms, 18 k-points) and 4.9 min (100 atoms, 16 k-points) on 16 vCPUs.", "r²SCAN single point, 3 runs (spin-polarised): from 34 s (20 atoms, 900 k-points) to 4.8 min (120 atoms, 39 k-points, cell with vacuum) on 16 vCPUs (AMD EPYC), summing to 10 min.", "r²SCAN single point (20 atoms, 1,248 k-points, spin-polarised): 7.3 min on 16 vCPUs (AMD EPYC).", "r²SCAN relaxation in a fixed cell (20 atoms, 81 k-points, spin-polarised, cell with vacuum, 5 steps): 39 s on 16 vCPUs (AMD EPYC).", "r²SCAN single point, 2 runs (20 atoms, spin-polarised): 60 s (169 k-points, cell with vacuum) and 1.8 min (1,014 k-points) on 16 vCPUs.", "Together these used 9.6 vCPU-hours.", "These runs were for 3 cuts of its faces together."]}}